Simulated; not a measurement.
{"formula": "CeSn3", "space_group": "Pm-3m", "property": "relaxed structure and ground state", "method": {"name": "r²SCAN+D3", "program": "dft", "in_general": "The crystal is relaxed with density functional theory in a plane-wave PAW code, using r²SCAN+D3, with spin. That is r²SCAN, a meta-GGA functional, with the D3(BJ) correction for dispersion forces. DFT starts from a learned potential's guess (PET-MAD or PET-OMat) where that lies near the starting structure, and from the starting structure too where the guess goes far. A few collinear magnetic orders are tried wherever a moment survives, and the relaxation keeps the starting symmetry unless such an order lowers it. All this is at 0 K, for perfectly ordered crystals, without zero-point energy, spin–orbit coupling or a Hubbard U. D3 adds an attraction between pairs of atoms, whose strength goes by their elements and their numbers of neighbours. It is used with Becke–Johnson damping and without its three-body term. D4 has one, but its pair terms differ too, since they depend on charges and have other fitted numbers. In the binding between layers, chains or molecules, that difference outweighed the triples in about half of 38 crystals that we compared. For some elements the pairs' strength can change abruptly with the number of neighbours, which put steps of up to 75 meV per atom in the energies of their measured crystals as we scaled the cells. Such steps turned up with Cr, Mn, Fe, Co, Ni, Ge, Mo, Tc, Ru, Pd, In, Sn, W, Re, Tl and Pb, though seldom with some of them.", "caveats": ["Grey tin, the reference for Sn, really lies about 0.02 eV per atom below white tin, the metal (Mehl et al., arXiv:2010.07168), and r²SCAN makes that 0.13. So a metal's formation energy can be about 0.1 eV too high for each Sn atom, as our fit to measured intermetallics also finds, with a wide scatter. That changes its energy above competing phases only as far as elemental Sn is one of those competing phases."]}, "notes": ["The dispersion term of r²SCAN+D3 can change abruptly with an atom's number of neighbours. As we scaled measured crystals' cells, this put steps of up to 6 meV per atom in the energies of some with Sn. We didn't check this crystal or its elements' references for such a step. One could make its cell and energy wrong."], "values": {"volume_Å3_per_atom": 25.78, "density_g_per_cm3": 7.99, "formation_energy_eV_per_atom": -0.569, "band_gap_eV": 0.0, "magnetic_order": "antiferromagnetic", "net_spin_moment_μB_per_formula_unit": 0.0, "largest_atomic_spin_moment_μB": 0.96}, "structure": {"cell": {"a": 4.689}, "sites": [["Ce", "1a", 0, 0, 0], ["Sn", "3c", 0, 0.5, 0.5]], "relaxed_in": "r²SCAN+D3", "starting_structure": "a measured one from the Crystallography Open Database", "before_relaxation": {"space_group": "Pm-3m", "cell": {"a": 4.711}, "sites": [["Ce", "1a", 0, 0, 0], ["Sn", "3c", 0, 0.5, 0.5]]}}, "measured": ["Measured at an unlisted temperature: a = 4.711 Å (Wyckoff, The Structure of Crystals, supplement to the second edition, 1935; COD 5910151). Cells that old were often given in kX units, and so may be 0.2% too short. The relaxed volume is 1.4% smaller."], "notes_on_the_results": {"notes": ["Relaxed CeSn₃: space group Pm-3m, 4 atoms in the primitive cell, 25.78 Å³ per atom, 7.99 g/cm³", "Neighbours: Ce has 12 Sn at 3.32 Å [cuboctahedron]. Sn has 4 Ce at 3.32 Å and 8 Sn at 3.32 Å [cuboctahedron].", "Formation energy: −0.569 eV per atom, from fcc Ce (space group Fm-3m) and grey Sn (space group Fd-3m).", "r²SCAN leaves the 4f electron of trivalent Ce at the Fermi level, which can make an insulator a metal. A partly filled 4f shell has several states in r²SCAN, and a calculation can end in one that is up to 0.1 eV per atom above the lowest. Grey tin, the reference for Sn, really lies about 0.02 eV per atom below white tin, the metal (Mehl et al., arXiv:2010.07168), and r²SCAN makes that 0.13. So a metal's formation energy can be about 0.1 eV too high for each Sn atom, as our fit to measured intermetallics also finds, with a wide scatter. That changes its energy above competing phases only as far as elemental Sn is one of those competing phases.", "Magnetism: antiferromagnetic, with no net moment. Spins are opposed in all of the Ce–Ce pairs at 4.69 Å and in none at 6.63 Å. The spins form alternating (111) layers, 2.7 Å apart. The moments within atomic spheres, whose radii are about 0.4 of each atom's shortest bond and so grow with it, are Ce ±0.96 μB.", "This is the lowest state found from five collinear starts. On the structure relaxed from parallel spins, rougher runs with fewer k-points give the states these energies in meV per Ce, by the share of Ce–Ce pairs that are opposed: this order (all at 4.69 Å), −34; 2/3 at 4.69 Å, −19.6; parallel, 0; 1/3 at 4.69 Å, +0.2. With the full k-points, and relaxed only where that promised a gain, this state lies 37 meV per Ce below parallel spins. Relaxing this order promised next to no gain, so its structure is the one to which the parallel start relaxed. The list leaves out the state without moments, which lies at +83.", "Band gap (r²SCAN+D3): none, so it is a metal. The density of states at the Fermi level, averaged over about 0.1 eV, is 0.65 per eV per atom."]}, "run_times": {"this_calculation": ["r²SCAN+D3 single point, 8 runs: from 12 s (4 atoms, 500 k-points, light settings) to 2.6 min (8 atoms, 250 k-points, spin-polarised, light settings) on 4 vCPUs (Intel Xeon), summing to 6.7 min.", "r²SCAN+D3 relaxation (4 atoms, 500 k-points, spin-polarised, 4 steps): 80 s on 4 vCPUs (Intel Xeon).", "r²SCAN+D3 relaxation (4 atoms, 2,048 k-points, spin-polarised, 2 steps): 37 s on 16 vCPUs (Intel Xeon).", "r²SCAN+D3 single point with band energies (8 atoms, 432 k-points, bands at 45 k-points, spin-polarised): 12 s on 16 vCPUs (Intel Xeon).", "s-dftd3, D3 dispersion energies at several volumes (4 atoms): 1 s on 4 vCPUs (Intel Xeon).", "Together these used 45 vCPU-minutes."]}}